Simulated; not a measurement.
{"title": "A matched pair for the selective deposition of Mo: Mo(CO)₆, with BuPO₃H₂ as the inhibitor, on TiN(100) and on SiO₂", "precursor": "Mo(CO)₆ [hexacarbonylmolybdenum]", "inhibitor": "BuPO₃H₂ [butylphosphonic acid]", "co-reactant": "H₂ [hydrogen]", "series": ["Selective deposition: each precursor, after BuPO₃H₂ [butylphosphonic acid], on two surfaces. The first is bare TiN(100), and the second is amorphous SiO₂ with 4.1 OH per nm²", "Selective deposition: Mo(CO)₆ [hexacarbonylmolybdenum], after each inhibitor, on two surfaces. The first is bare TiN(100), and the second is amorphous SiO₂ with 4.1 OH per nm²"], "method": "Plane-wave PAW DFT, on periodic slabs. Learned potentials quenched any glass and proposed the poses and paths, and r²SCAN+rVV10 refined the lowest, so it gives the structures, bond lengths and charges. The other functionals' energies are single points on those structures, with hybrids only where the slab has a gap. A lower pose or path may exist, and only a few sorts of first reaction were searched. On a layer those were up to three sorts at what is left of the surface, and one attack on the inhibitor.", "known_errors": "Such calculations failed our test of whether they predict a measured selectivity. A kinetic rule, which we fixed beforehand, turned their energies into a call of growth on one surface, on the other, or with no selectivity. It was right for 22 of 50 published cases (44%), where always saying “no selectivity” is right for 25. Of the 25 selective cases it got 6 and had 3 backwards, and it called 9 of the other 25 selective. Where all the functionals agreed it was right for 19 of 38. On 24 further cases it got 11, as does that same guess. This tests the slabs, the energies and that rule together, and says nothing of any one energy's accuracy. The simpler comparisons of rates that are given here weren't tested themselves, and neither they nor the methods' agreement should be read as a forecast of whether or where a film grows. Each surface is one small, ideal patch, which is taken to stay as it is. A rate is that of the most reactive site that was found, however scarce, so a face with few such sites can seem as reactive as one with many. Steps, grain boundaries, dirt, later reactions, the precursor's decomposition in the gas and the growth of nuclei are left out, so a ratio of first steps' rates isn't a film's selectivity. This method's transition states missed our check against measurements: r²SCAN+rVV10 put 18 of 19, mostly of small molecules on silicon and metals, lower against the gas than experiments do, and was off by 0.38 eV on average (76% of their mean size, or 3.7 decades in a rate at 250 °C), and rev-vdW-DF2 by 0.30 eV (59%). A second check judged r²SCAN+rVV10's mean errors by pass marks that we fixed beforehand. Its measurements are mostly of small molecules, and its desorptions mostly of weakly bound ones, near 200 K. The 55 free-energy barriers to desorption from metals were 22% off, mostly too high, which passes, but is no better than guessing one value for all (rev-vdW-DF2 was 30% off, mostly too low, and misses). Without Au and Ag r²SCAN+rVV10's error is 32%, which would miss. The 31 on bare oxides and graphite were 18% off, which passes (rev-vdW-DF2 was 29% off, and misses). The 20 prefactors of desorption were 1.5 decades off, mostly too high, which only just passes, but is no better than guessing one value for all. The 16 free-energy barriers to a first reaction on metals were 26% off, mostly too low, which misses (rev-vdW-DF2 was 26% off, mostly too low, and misses). The 14 free-energy barriers to a layer's decomposition on metals were 51% off, mostly too high, which misses, and is no better than guessing one value for all (rev-vdW-DF2 was 50% off, and misses). The worst was four times too high, in a perfect layer that left its fragments no free site, and 3 more layers gave no value. The 10 chances that a precursor reacts at a collision were 4.2 decades off, too high in 8, which misses, and is no better than guessing one value for all (rev-vdW-DF2 was 4.0 decades off, too high in 8, and misses). About half of those references are our estimates from the dose that saturates a face, whereas the calculation is for its best site. The 12 chances that H₂ or CH₄ reacts at a collision with a metal were 1.6 decades off, too high in 12, which passes (rev-vdW-DF2 was 1.0 decades off, too high in 10, and passes). The 43 full layers' densities were 27% off, which misses. On metals the outcome was right for 42 of 43 molecules that react on heating, and 18 of 27 that leave whole, which misses. Another 5 of its slowest cases hadn't ended. No rate was checked for a precursor of Mo, Ru or Hf, on a native oxide, or for any precursor on a layer. The SiO₂ slab isn't in its lowest form. The values here count from the slab as it was prepared, unless they say otherwise.", "definitions": "Energies are electronic ones, in eV, with no zero-point term. A binding energy, a top and a reaction energy count from the surface and the molecule apart, and are negative where they lie lower. A reaction's top is its highest saddle, or what stands in for one, and its products may lie higher still. Its barrier is that top above the whole molecule's bound state, as it's given. No barrier was searched between that state and the gas or a path's start, so the desorption barrier is taken as the binding's size. A reaction's values are those of the site where its path was followed, and its product may lie lower at another. A table of the fastest reaction's rates takes each method's own fastest at each temperature. But on a layer each reaction's way in from the gas was followed too, and gives the top where it's the harder step. A layer's loss counts from the intact layer, with any co-reactant apart. It's that of one of the better-held molecules, so a weaker one may go sooner, and the last ones later. A method that has no value for it is given r²SCAN+rVV10's in the fates. Those and the uptakes are a freshly dosed layer's, before any co-reactant. A star marks what is bound to the surface, and ·H a molecule or ligand that has taken up a hydrogen.", "rates": {"about": "Rates are by transition-state theory, from each named method's energies on r²SCAN+rVV10's structures, with a value for each temperature. The spread is the range of the methods' logarithms. rev-vdW-DF2 and optB88-vdW are close kin, so their agreement shows little. Gases are ideal, with their translation, rigid rotation, symmetry number and spin. Calculated vibrations are r²SCAN+rVV10's harmonic ones, of the whole molecule and of the surface's light atoms that it engages. A small imaginary one counts as real, and any under 50 cm⁻¹ is raised to that. Vibrations from the clean face are r²SCAN+rVV10's harmonic ones for the same sort of state without the inhibitor, so they leave out any entropy that crowding takes. Estimated vibrations come from a rule of ours, which turns a gas's rigid motions into soft vibrations and is fitted to calculated ones, so their prefactors are only typical ones. On 919 calculated states, most of them outside that fit, it misses the free energy's thermal part by 12% on average (about 13-fold in a rate at 280 °C), and by far more with bulky ligands, so it's shifted to match a like calculated state where there is one. For a bulky precursor that is bonded or reacting on an insulator's layer, that shift instead comes from fits of ours to how tightly its structure is held, made on about 4,000 calculated states. With each face left out in turn, they miss those states' thermal part by 5% on average (about threefold in a rate at 250 °C). They're less sure in the most crowded states, and at a top that is no saddle. On a conductor's layer the same fits are used, and are less sure, since they were made on insulators. They're corrected there by half of their mean miss on the clean face, for that precursor or else for others. Every site is taken to cover 0.2 nm², to match the calculated one, to ignore its neighbours and to trap each molecule that strikes it while it's empty. Desorption follows from that by detailed balance. “At once” marks a constant over kT/h, about 10¹³ s⁻¹, where this theory fails and no spread is given. A reaction's rate is how fast an unreacted site is converted for good, if that were its only reaction. A product can fall back until its by-product leaves, or until a further step uses it up, which is assumed to take a second. Only the time that a site spends unreacted is counted, so a rate can exceed that step's. A reaction with no barrier, whose product lies below the bound molecule, is taken straight from the gas, with no wait as that molecule, so its rate is an upper limit. A layer's group that leaves as a molecule counts as lost only once it's in the gas. An H atom that splits off an arriving molecule on a metal is assumed not to return. The rate includes the wait for a molecule, so it can't exceed the collisions, and methods that all reach that limit may still differ on the barrier. Tunnelling, other conformers and a weakly bound molecule's free gliding are left out, so the spread isn't the whole error. These are single steps on an ideal face, and not rates of growth.", "celsius": [150, 250, 350], "pressures_Pa": {"precursor": 10, "inhibitor": 100, "co-reactant": 100}}, "surfaces": {"TiN(100)": {"is": "bare TiN(100)", "work_function_eV": {"r²SCAN+rVV10": 2.79}}, "SiO₂": {"is": "amorphous SiO₂ with 4.1 OH per nm²", "note": "This is one patch of 1.5 nm² of one glass, whose sites differ from each other and from other patches'. It has strained small rings, and hollows about 5 Å deep.", "slab's_band_edges_from_the_vacuum_eV": {"r²SCAN+rVV10": {"highest_filled": -8.15, "lowest_empty": -1.93}, "HSE06-D3(BJ)": {"highest_filled": -9.09, "lowest_empty": -1.75}}}}, "precursor_on_the_clean_surfaces": {"TiN(100)": {"whole_molecule": {"held_by": "2 bonds between its C and the face's Ti and 4 bonds between its O and the face's Ti", "shortest_distances_Å": {"its C to the face's Ti": 2.12, "its O to the face's Ti": 2.11}, "its_most_stretched_bond": "Mo–C, by 9%", "bader_charge_of_the_bound_molecule_e": -1.31, "binding_energy_eV": {"r²SCAN+rVV10": -1.66, "rev-vdW-DF2": -1.1, "optB88-vdW": -1.33, "spread": "0.56 eV (34%)"}, "vibrations": "calculated", "desorption": {"log10_prefactor_per_second_at_250_C": 19.5, "log10_rate_constant_per_second": {"r²SCAN+rVV10": [0.3, 4.0, 6.5], "rev-vdW-DF2": [7.0, 9.4, 11.0], "optB88-vdW": [4.2, 7.2, 9.1], "spread": [6.7, 5.4, 4.5]}}}, "fastest_reaction_by_r²SCAN+rVV10_at_250_C": {"equation": "Mo(CO)₆ → Mo(CO)₅* + CO* (one of its paths)", "doubts": ["Some of these results are doubtful; see the notes after them."], "sort": "scission of its Mo–CO bond", "lengths_at_its_top_Å": {"Mo–C, parting": 2.5}, "bader_charge_of_the_gas's_atoms_at_its_end_e": -1.59, "reaction_energy_eV": {"r²SCAN+rVV10": -2.49, "rev-vdW-DF2": -1.81, "optB88-vdW": -2.11, "spread": "0.68 eV (27%)"}, "vibrations": "calculated", "log10_prefactor_per_second_at_250_C": 13.7, "notes_on_the_results": {"doubts": ["Its saddle is DFT's version of a proposed path's top, and wasn't joined to the reactants and the product, so a higher one may lie on the way.", "Its reaction energy is that of a lower form of the product, to which no way was calculated."]}}, "other_reactions": [{"equation": "Mo(CO)₆ → MoC₆O₆*, with new covalent bonds", "no_result": "DFT followed it, but its top, its product or its rate was unsound, so its values are left out. As calculated it wasn't clearly faster than those that are given, though it might be."}, {"equation": "Mo(CO)₆ → Mo(CO)₅* + CO* (one of its paths)", "doubts": ["Some of these results are doubtful; see the notes after them."], "r²SCAN+rVV10": {"reaction_energy_eV": -2.49}, "notes_on_the_results": {"doubts": ["Its saddle is very loose, or another motion's.", "Its reaction energy is that of a lower form of the product, to which no way was calculated."]}}]}, "SiO₂": {"cell": "1.45 nm², 101 atoms before the gas, 1×1 k-points and 540 eV", "whole_molecule": {"held_by": "2 hydrogen bonds between its O and the face's H", "shortest_distances_Å": {"its O to the face's H": 1.9}, "bader_charge_of_the_bound_molecule_e": 0.0, "binding_energy_eV": {"r²SCAN+rVV10": -0.76, "rev-vdW-DF2": -0.64, "optB88-vdW": -0.95, "HSE06-D3(BJ)": -0.89, "ωB97M-V": -0.78, "spread": "0.31 eV (41%)"}, "vibrations": "calculated", "desorption": {"log10_prefactor_per_second_at_250_C": 17.6, "log10_rate_constant_per_second": {"r²SCAN+rVV10": [9.9, 11.4, 12.3], "rev-vdW-DF2": [11.3, 12.5, "at once"], "optB88-vdW": [7.5, 9.5, 10.8], "HSE06-D3(BJ)": [8.3, 10.1, 11.3], "ωB97M-V": [9.6, 11.1, 12.2], "spread": [3.8, 3.0, null]}}}, "fastest_reaction_by_r²SCAN+rVV10_at_250_C": {"equation": "Mo(CO)₆ → Mo(CO)₅* + CO", "sort": "loss of its CO to the gas", "lengths_at_its_top_Å": {"Mo–C, parting": 3.02, "Mo–O, forming": 2.88}, "reaction_energy_with_the_by_product_in_the_gas_eV": {"r²SCAN+rVV10": 0.25, "rev-vdW-DF2": 0.41, "optB88-vdW": 0.06, "HSE06-D3(BJ)": 0.16, "ωB97M-V": 0.05, "spread": "0.36 eV (144%)"}, "desorption_barrier_of_the_by_product_eV": {"r²SCAN+rVV10": 0.11, "rev-vdW-DF2": 0.09, "optB88-vdW": 0.14, "HSE06-D3(BJ)": 0.12, "ωB97M-V": 0.11, "spread": "0.05 eV (45%)"}, "vibrations": "calculated", "log10_prefactor_per_second_at_250_C": 13.3}}}, "inhibitor_on_the_clean_surfaces": {"TiN(100)": {"whole_molecule": {"held_by": "1 bond between its P and the face's N and 3 bonds between its O and the face's Ti", "shortest_distances_Å": {"its P to the face's N": 1.66, "its O to the face's Ti": 2.11}, "its_most_stretched_bond": "P–O, by 15%", "bader_charge_of_the_bound_molecule_e": -0.02, "binding_energy_eV": {"r²SCAN+rVV10": -1.8, "rev-vdW-DF2": -1.46, "optB88-vdW": -1.58, "spread": "0.34 eV (19%)"}, "vibrations": "calculated", "desorption": {"log10_prefactor_per_second_at_250_C": 20.9, "log10_rate_constant_per_second": {"r²SCAN+rVV10": [0.8, 4.7, 7.3], "rev-vdW-DF2": [4.8, 7.9, 10.0], "optB88-vdW": [3.4, 6.7, 9.0], "spread": [4.0, 3.2, 2.7]}}}, "fastest_reaction_by_r²SCAN+rVV10_at_250_C": {"equation": "BuPO₃H₂ → O₂P(OH)Bu* + H*, by O–H scission, with the H going to the face's N", "doubts": ["Some of these results are doubtful; see the notes after them."], "sort": "scission of its O–H bond at the face's N", "bader_charge_of_the_gas's_atoms_at_its_end_e": -0.43, "reaction_energy_eV": {"r²SCAN+rVV10": -2.67, "rev-vdW-DF2": -2.26, "optB88-vdW": -2.5, "spread": "0.41 eV (15%)"}, "vibrations": "calculated", "notes_on_the_results": {"doubts": ["No barrier was found on the path to its product, so its rate is an upper limit."]}}, "notes_on_the_results": {"doubts": ["The bound molecule's P has become five-fold, by a covalent bond to the face's N. The binding includes that addition, and no barrier to it was searched for."]}}, "SiO₂": {"cell": "1.45 nm², 101 atoms before the gas, 1×1 k-points and 540 eV", "whole_molecule": {"held_by": "2 hydrogen bonds between its O and the face's H and 2 hydrogen bonds between its H and the face's O", "shortest_distances_Å": {"its O to the face's H": 1.61, "its H to the face's O": 1.77}, "bader_charge_of_the_bound_molecule_e": 0.02, "binding_energy_eV": {"r²SCAN+rVV10": -1.62, "rev-vdW-DF2": -1.52, "optB88-vdW": -1.73, "HSE06-D3(BJ)": -1.7, "ωB97M-V": -1.57, "spread": "0.21 eV (13%)"}, "vibrations": "calculated", "desorption": {"log10_prefactor_per_second_at_250_C": 20.7, "log10_rate_constant_per_second": {"r²SCAN+rVV10": [2.3, 5.8, 8.2], "rev-vdW-DF2": [3.5, 6.8, 9.0], "optB88-vdW": [1.0, 4.8, 7.3], "HSE06-D3(BJ)": [1.3, 5.0, 7.5], "ωB97M-V": [2.9, 6.3, 8.6], "spread": [2.5, 2.0, 1.7]}}}, "fastest_reaction_by_r²SCAN+rVV10_at_250_C": {"equation": "OH* + BuPO₃H₂ → O₂P(OH)Bu* + H₂O", "sort": "condensation of its O–H with the face's O–H group", "lengths_at_its_top_Å": {"O–H, parting": 1.57, "Si–O, parting": 2.0, "H–O, forming": 1.0, "Si–O, forming": 1.71}, "reaction_energy_with_the_by_product_in_the_gas_eV": {"r²SCAN+rVV10": -0.85, "rev-vdW-DF2": -0.8, "optB88-vdW": -0.96, "HSE06-D3(BJ)": -0.97, "ωB97M-V": -0.88, "spread": "0.17 eV (20%)"}, "the_same_with_the_product_settled_to_a_lower_form_which_the_rates_do_not_use_eV": {"r²SCAN+rVV10": -1.06, "rev-vdW-DF2": -1.01, "optB88-vdW": -1.19, "HSE06-D3(BJ)": -1.18, "ωB97M-V": -1.04, "spread": "0.18 eV (17%)"}, "desorption_barrier_of_the_by_product_eV": {"r²SCAN+rVV10": 0.46, "rev-vdW-DF2": 0.36, "optB88-vdW": 0.41, "HSE06-D3(BJ)": 0.38, "ωB97M-V": 0.41, "spread": "0.10 eV (22%)"}, "vibrations": "calculated", "log10_prefactor_per_second_at_250_C": 12.1}, "other_reactions": [{"equation": "BuPO₃H₂ → O₂P(OH)Bu* + H*, by O–H scission, opening one of the face's Si–O bonds", "doubts": ["Some of these results are doubtful; see the notes after them."], "r²SCAN+rVV10": {"reaction_energy_eV": -1.45}, "notes_on_the_results": {"doubts": ["At 250 °C its product mostly falls back.", "Its top has no imaginary vibration among the atoms that were moved, so it's very flat, or needs more of the face to move.", "Its reaction energy is that of a lower form of the product, to which no way was calculated."]}}]}}, "inhibitor_layers": {"TiN(100)": {"form": "a layer of PC₄H₁₀O₃ from BuPO₃H₂, held by O–Ti bonds (BuPO₃H₂ → PC₄H₁₀O₃* + ½ H₂)", "doubts": ["Some of these results are doubtful; see the notes after them."], "molecules_in_the_cell": 10, "molecules_per_nm2": 5.6, "height_Å": 8.7, "bonds_to_the_face": {"O–Ti": {"for_each_molecule": 2.0, "mean_Å": 2.04}}, "share_of_the_face_hidden_from_above": 1.0, "widest_opening_from_above_Å": 0.0, "widest_opening_with_one_missing_Å": 1.9, "energy_of_adding_the_first_eV": {"r²SCAN+rVV10": -3.25, "rev-vdW-DF2": -2.82, "optB88-vdW": -3.09, "spread": "0.43 eV (13%)"}, "loss_by_heat": {"equation": "2 PC₄H₁₀O₃* → PC₄H₁₀O₂* + PC₄H₉O₃* + HO*", "doubts": ["An acid's layer on a metal may also decompose by C–H scission, which wasn't searched, and so may go far sooner than this.", "Some of these results are doubtful; see the notes after them."], "reaction_energy_eV": {"r²SCAN+rVV10": 2.65, "rev-vdW-DF2": 2.56, "optB88-vdW": 2.51, "spread": "0.14 eV (5%)"}, "vibrations": "calculated and estimated", "notes_on_the_results": {"doubts": ["By r²SCAN+rVV10 at 250 °C its product mostly falls back, so its rate of crossing is an upper limit on its decomposing by this path.", "In 2 PC₄H₁₀O₃* → PC₄H₁₀O₂* + PC₄H₉O₃* + HO* nothing was followed to the gas. Its products lie where the path ended, which may be far above their lowest places. So the molecule may decompose nearly as fast as it crosses that top."]}}, "loss_by_H₂": {"equation": "C₄H₁₀O₃P* + H₂ → BuPO₃H₂ + H*", "doubts": ["Some of these results are doubtful; see the notes after them."], "note": "In r²SCAN+rVV10 its top is crossed far faster than this, and the rate is set by the escape of what leaves.", "reaction_energy_with_the_by_product_adsorbed_eV": {"r²SCAN+rVV10": 2.33, "rev-vdW-DF2": 2.24, "optB88-vdW": 2.33, "spread": "0.09 eV (4%)"}, "vibrations": "calculated", "notes_on_the_results": {"doubts": ["A stretch of its way has no located saddle, and a higher one may lie there.", "This is of H₂'s binding. No bound state of the whole molecule was found."]}}, "notes_on_the_results": {"doubts": ["The program warned of the cell with 6 molecules (density in vacuum).", "The program warned of the cell with 7 molecules (density in vacuum).", "The program warned of the cell with 8 molecules (density in vacuum).", "The program warned of the cell with 9 molecules (density in vacuum).", "The program warned of the cell with 10 molecules (density in vacuum).", "The program warned of the cell with 11 molecules (density in vacuum).", "The program warned of the layer with a hole (density in vacuum)."]}}, "SiO₂": {"form": "a layer of PC₄H₁₀O₃ from BuPO₃H₂, held by O–Si bonds, in place of some of the face's OH (BuPO₃H₂ + OH* → PC₄H₁₀O₃* + H₂O)", "molecules_in_the_cell": 5, "molecules_per_nm2": 3.4, "height_Å": 6.0, "bonds_to_the_face": {"O–Si": {"for_each_molecule": 1.0, "mean_Å": 1.62}}, "hydrogen_bonds": {"the face's O–H to its O": {"for_each_molecule": 0.2, "mean_Å": 1.59}, "its O–H to the face's O": {"for_each_molecule": 0.2, "mean_Å": 1.89}}, "share_of_the_face_hidden_from_above": 0.88, "widest_opening_from_above_Å": 2.2, "widest_opening_with_one_missing_Å": 2.9, "face's_protons_left_in_the_cell": {"O–H": 1}, "energy_of_adding_the_first_eV": {"r²SCAN+rVV10": -1.03, "rev-vdW-DF2": -1.0, "optB88-vdW": -1.17, "HSE06-D3(BJ)": -1.16, "ωB97M-V": -1.01, "spread": "0.17 eV (17%)"}, "loss_by_heat": {"equation": "C₄H₁₀O₃P* + H* → BuPO₃H₂", "doubts": ["Some of these results are doubtful; see the notes after them."], "note": "In r²SCAN+rVV10 its top is crossed far faster than this, and the rate is set by the escape of what leaves.", "reaction_energy_with_the_by_product_in_the_gas_eV": {"r²SCAN+rVV10": 3.76, "rev-vdW-DF2": 3.46, "optB88-vdW": 3.73, "HSE06-D3(BJ)": 3.72, "ωB97M-V": 3.72, "spread": "0.30 eV (8%)"}, "vibrations": "calculated", "notes_on_the_results": {"doubts": ["The layer is crowded, in that its weakest molecule gains 0.4 eV less than a lone one in r²SCAN+rVV10. Any one molecule's loss can relieve that, so a fast loss may only thin the layer.", "At the end of the path of C₄H₁₀O₃P* + H* → BuPO₃H₂, what should leave has given a proton away, and is still bonded to the face's Si. So that state isn't the equation's products, and no energy is given for those on the surface."]}}, "loss_by_H₂": {"equation": "C₄H₁₀O₃P* + H₂ → BuPO₃H₂ + H*", "doubts": ["Some of these results are doubtful; see the notes after them."], "vibrations": "calculated", "notes_on_the_results": {"doubts": ["The layer is crowded, in that its weakest molecule gains 0.4 eV less than a lone one in r²SCAN+rVV10. Any one molecule's loss can relieve that, so a fast loss may only thin the layer."]}}}}, "precursor_on_a_full_layer": {"TiN(100)": {"cell": "1.78 nm², with 340 atoms in the slab and its layer, 2×2 k-points and a cutoff of 540 eV", "not_searched": ["The clean face's reaction Mo(CO)₆ → MoC₆O₆*, with new covalent bonds wasn't searched here."], "whole_molecule": {"held_by": "no bond or hydrogen bond, going by distances", "shortest_distances_Å": {"its O to an inhibitor's H": 2.53}, "height_of_its_Mo_above_the_undisturbed_layer's_highest_heavy_atom_Å": 3.9, "bader_charge_of_the_bound_molecule_e": -0.02, "binding_energy_eV": {"r²SCAN+rVV10": -0.31, "rev-vdW-DF2": -0.24, "optB88-vdW": -0.42, "spread": "0.18 eV (58%)"}, "vibrations": "estimated", "desorption": {"log10_rate_constant_per_second": {"r²SCAN+rVV10": ["at once", "at once", "at once"], "rev-vdW-DF2": ["at once", "at once", "at once"], "optB88-vdW": [12.8, "at once", "at once"]}}}}, "SiO₂": {"cell": "1.45 nm², with 181 atoms in the slab and its layer, 1×1 k-points and a cutoff of 540 eV", "whole_molecule": {"held_by": "no bond or hydrogen bond, going by distances", "shortest_distances_Å": {"its O to an inhibitor's H": 2.49}, "height_of_its_Mo_above_the_undisturbed_layer's_highest_heavy_atom_Å": -1.1, "bader_charge_of_the_bound_molecule_e": -0.03, "binding_energy_eV": {"r²SCAN+rVV10": -0.82, "rev-vdW-DF2": -0.65, "optB88-vdW": -1.02, "HSE06-D3(BJ)": -0.82, "ωB97M-V": -0.89, "spread": "0.37 eV (45%)"}, "vibrations": "estimated", "desorption": {"log10_prefactor_per_second_at_250_C": 16.4, "log10_rate_constant_per_second": {"r²SCAN+rVV10": [9.3, 10.7, 11.6], "rev-vdW-DF2": [11.3, 12.3, 12.9], "optB88-vdW": [6.9, 8.7, 10.0], "HSE06-D3(BJ)": [9.3, 10.7, 11.6], "ωB97M-V": [8.4, 10.0, 11.0], "spread": [4.4, 3.6, 2.9]}}}}}, "precursor_on_a_layer_with_one_molecule_missing": {"TiN(100)": {"cell": "1.78 nm², with 322 atoms in the slab and its layer, 2×2 k-points and a cutoff of 540 eV", "not_searched": ["The clean face's reaction Mo(CO)₆ → MoC₆O₆*, with new covalent bonds wasn't searched here."], "whole_molecule": {"held_by": "no bond or hydrogen bond, going by distances", "shortest_distances_Å": {"its C to an inhibitor's H": 2.66}, "height_of_its_Mo_above_the_undisturbed_layer's_highest_heavy_atom_Å": 2.1, "bader_charge_of_the_bound_molecule_e": -0.02, "binding_energy_eV": {"r²SCAN+rVV10": -0.58, "rev-vdW-DF2": -0.46, "optB88-vdW": -0.73, "spread": "0.27 eV (47%)"}, "vibrations": "estimated", "desorption": {"log10_prefactor_per_second_at_250_C": 16.4, "log10_rate_constant_per_second": {"r²SCAN+rVV10": [10.8, 11.9, 12.6], "rev-vdW-DF2": [12.3, "at once", "at once"], "optB88-vdW": [9.0, 10.5, 11.4], "spread": [3.3, null, null]}}}}, "SiO₂": {"cell": "1.45 nm², with 165 atoms in the slab and its layer, 1×1 k-points and a cutoff of 540 eV", "whole_molecule": {"held_by": "no bond or hydrogen bond, going by distances", "shortest_distances_Å": {"its C to an inhibitor's O": 2.92}, "height_of_its_Mo_above_the_undisturbed_layer's_highest_heavy_atom_Å": -1.7, "bader_charge_of_the_bound_molecule_e": -0.02, "binding_energy_eV": {"r²SCAN+rVV10": -0.86, "rev-vdW-DF2": -0.77, "optB88-vdW": -1.26, "HSE06-D3(BJ)": -0.9, "ωB97M-V": -0.99, "spread": "0.49 eV (57%)"}, "vibrations": "estimated", "desorption": {"log10_prefactor_per_second_at_250_C": 16.4, "log10_rate_constant_per_second": {"r²SCAN+rVV10": [7.5, 9.2, 10.4], "rev-vdW-DF2": [8.6, 10.1, 11.1], "optB88-vdW": [2.8, 5.4, 7.2], "HSE06-D3(BJ)": [7.0, 8.8, 10.0], "ωB97M-V": [5.9, 7.9, 9.3], "spread": [5.8, 4.7, 3.9]}}}}}, "comparison": {"about": "These are calculated steps on ideal slabs, and no forecast of whether or where a film grows, even where the methods agree. A rule that we built on such steps called 22 of 50 published cases of selective deposition rightly (44%), where always saying “no selectivity” gets 25. What follows comes from the same states as the rates above. The precursor's uptake is how often an empty site gains it for at least a second. Where the bound molecule stays that long, every collision is assumed to count, less any that a calculated saddle before that state turns back. Otherwise it's the collisions times the chance of its likeliest reaction that leaves its central atom there. It has a range where a product can fall back or carry that atom off, or where the whole molecule, if it ignored its neighbours, would fill most sites but leaves within a second, as the further step that uses that state up takes a second or no time. Where r²SCAN+rVV10 has a by-product leave within that second, its calculated exit is the further step, and gives no range. By our own criterion the inhibitor stays where a lone molecule takes the layer's form within 100 s at 100 Pa, and then can't return to the gas within a second. A form that loses an H to a metal, or an acidic one to a bare metallic nitride's N or a metal's adsorbed O (whose hop to the metal is assumed), stays instead unless it's over 0.2 eV uphill in free energy, with that H adsorbed or gone as H₂ at 0.1 Pa, and always where we lack the H's energy. The layer is then taken to be complete, unless heat removes one of its molecules, or takes one over the top of a scission on a metal (other than a β hydrogen's), within a second, which may only thin it, and the precursor then has no rate. Nor has it where a form that wouldn't last crosses such a top, or loses one of two fragments other than H, sooner than it returns to the gas. Otherwise, where no form stays the surface is taken to be clean, though a few molecules may still break there, and where only another form does, whose layer wasn't calculated, the precursor has no rate. A layer is full by our own cut-off on what a further molecule gains, and a missing molecule's site is as it was before the inhibitor came. Further bonds, cross-links and reactions of a molecule's leftover ligands are left out, and only a few sorts of loss were searched. A form that has given off a by-product is assumed not to return, though on a hydroxylated oxide it might, by taking a neighbouring OH's proton.", "the_inhibitor's_fate": {"TiN(100)": {"note": "These leave out a possible way of decomposing, which wasn't searched.", "r²SCAN+rVV10": ["stays", "stays", "stays"], "rev-vdW-DF2": ["stays", "stays", "stays"], "optB88-vdW": ["stays", "stays", "stays"]}, "SiO₂": {"r²SCAN+rVV10": ["stays", "stays", "stays"], "rev-vdW-DF2": ["stays", "stays", "stays"], "optB88-vdW": ["stays", "stays", "stays"], "HSE06-D3(BJ)": ["stays", "stays", "stays"], "ωB97M-V": ["stays", "stays", "stays"]}}, "log10_of_the_precursor's_uptake_on_TiN(100)_over_that_on_SiO₂": {"without the inhibitor": {"r²SCAN+rVV10": [9.9, 8.8, 7.8], "rev-vdW-DF2": [11.5, "7.5 to 9.5", "3.9 to 7.8"], "optB88-vdW": [7.1, 6.4, "3.2 to 6.1"], "spread": [4.4, 3.1, 4.6]}}, "at_250_C": {"the inhibitor": "By r²SCAN+rVV10, on TiN(100) the inhibitor stays, and on SiO₂ it stays. On TiN(100) the layer may decompose far sooner than calculated, by a scission that wasn't searched.", "without the inhibitor": "By r²SCAN+rVV10, on TiN(100) the precursor is taken up by reacting (Mo(CO)₆ → Mo(CO)₅* + CO* (one of its paths)), at about 10^4 s⁻¹. On TiN(100) part of that reaction's way has no calculated top, so the rate may be too high. On SiO₂ the precursor is taken up by reacting (Mo(CO)₆ → Mo(CO)₅* + CO), at about 10^-5 s⁻¹. Its calculated uptake is at least tenfold faster on TiN(100) by all 3 methods."}}, "run_times": {"about": "Measured hours of all the calculations that this pair draws on, most of which other records share. A card is a GPU.", "programs": ["dft", "dft", "PET-MAD-S 1.6.0", "dft-python", "simple-dftd3 1.7"], "r²SCAN+rVV10": {"core_hours": 3181.46}, "rev-vdW-DF2": {"core_hours": 263.57}, "optB88-vdW": {"core_hours": 256.67}, "HSE06-D3(BJ)": {"core_hours": 41.8, "card_hours": 0.21}, "ωB97M-V": {"core_hours": 45.03, "card_hours": 0.44}, "searches, and other runs": {"core_hours": 1604.45, "card_hours": 0.28}}}